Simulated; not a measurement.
{"formula": "V2O5", "space_group": "Pnma", "property": "one free layer's structure and bands, and the energy to peel it off the crystal", "method": {"name": "r²SCAN+rVV10, with HSE06 for the gap that is marked so", "program": "dft", "known_error": "In our tests its exfoliation energies lay within the wide scatter of measurements for three crystals and 35% under the one measurement for a fourth, the gaps of 11 monolayers were on average a fifth narrower than tunnelling spectra give on a substrate (which itself narrows them), and the ionisation energies of three dichalcogenides were within 0.15 eV of the usual values on a substrate, so that with the narrow gaps their affinities came out 0.4 to 0.6 eV too large, while wide-gap BN's ionisation energy was 1.5 eV too small. Those tests were all without HSE06."}, "notes": ["Energies are for each Å² that the layer has in the crystal.", "The layer's values leave out spin–orbit coupling.", "The shortest contact between the crystal's layers is O–O.", "The layer was relaxed with about 14 Å of vacuum between its images, keeping its symmetry, and wasn't tested for distortions or unstable vibrations.", "The space group and the ground state are the bulk crystal's, as are the sizes of the errors in the later notes, though their warnings about the method hold for the layer too.", "The remaining notes are on the crystal's structure and ground state.", "A crystal with this formula and space group has been made, but this one began from another, predicted structure, and needn't have the same arrangement of atoms.", "In our tests on thirteen oxides of pentavalent V, the gap in r²SCAN was from 13% narrower than the measured one to 30% wider, and more often wider."], "caution": "Some of these results are doubtful; see the notes after them.", "values": {"exfoliation_energy_meV_per_Å2": null, "layer_band_gap_eV": null, "layer_spacing_in_the_crystal_Å": 4.52, "shortest_contact_between_layers_Å": 2.85}, "structure": {"free_layer": {"layer_group_in_its_standard_setting": "pm2_1n", "cell": {"a": 5.954, "b": 6.483, "gamma": 90.0}, "columns": ["element", "x", "y", "height_Å"], "atoms": [["V", 0.0, 0.0717, -1.656], ["V", 0.5, 0.233, -0.901], ["V", 0.0, 0.733, 0.901], ["V", 0.5, 0.5717, 1.656], ["O", 0.0, 0.89, -2.692], ["O", 0.2528, 0.216, -1.865], ["O", 0.7472, 0.216, -1.865], ["O", 0.0, 0.5457, -0.107], ["O", 0.0, 0.9664, -0.033], ["O", 0.5, 0.4664, 0.033], ["O", 0.5, 0.0457, 0.107], ["O", 0.2472, 0.716, 1.865], ["O", 0.7528, 0.716, 1.865], ["O", 0.5, 0.39, 2.692]], "relaxed_in": "r²SCAN+rVV10"}, "bulk_crystal": {"cell": {"a": 9.038, "b": 5.846, "c": 7.62}, "sites": [["V", "4c", 0.079, 0.25, 0.1822], ["V", "4c", 0.3211, 0.25, 0.8452], ["O", "4c", 0.192, 0.25, 0.7076], ["O", "4c", 0.2435, 0.25, 1.0592], ["O", "4c", 0.4378, 0.25, 0.4423], ["O", "8d", 0.0757, 0.4958, 0.316]], "relaxed_in": "r²SCAN+rVV10", "starting_structure": "a calculated one from the Materials Project"}}, "ground_state": {"method": "r²SCAN+rVV10", "program": "dft", "energy_above_hull_meV_per_atom": 55, "magnetic_order": "none"}, "notes_on_the_results": {"notes": ["The state of the free layer is in doubt, since its cell was still changing at our limit on its steps. So the relaxed layer's figures are unreliable, and none is given as a value. Its structure is given as its runs left it.", "Where the edges lie is less sure than the gap, since other valleys may come close.", "In HSE06, by the DFT code, at the same positions and without spin–orbit coupling, the layer's gap is 4.42 eV, indirect by 0.18 eV. The crystal's gap in HSE06 is 4.06 eV.", "The remaining notes are on the crystal's structure and ground state.", "The crystal's relaxation moved far from the starting structure.", "The crystal lies 55 meV per atom above another structure of this formula, one from our own calculations in space group P4/n.", "Another structure of this formula, a measured one (COD 2020756) in space group Pmmn, lies 42 meV per atom below the crystal."]}, "run_times": {"this_property": ["r²SCAN+rVV10 single point, 3 runs: from 14 s (28 atoms, 36 k-points) to 20 s (14 atoms, 16 k-points, cell with vacuum) on 4 vCPUs (AMD EPYC), summing to 51 s.", "r²SCAN+rVV10 single point, 2 runs (28 atoms, 36 k-points): 9 to 10 s each on 16 vCPUs (AMD EPYC).", "r²SCAN+rVV10 relaxation in a fixed cell, 11 runs (14 atoms, 12 k-points, cell with vacuum): from 9 s (6 steps) to 17 s (5 steps) on 16 vCPUs (AMD EPYC), summing to 2.3 min.", "r²SCAN+rVV10 single point with band energies, 2 runs (14 atoms, 16 k-points, cell with vacuum): 14 s (bands at 35 k-points) and 15 s (bands at 34 k-points) on 16 vCPUs (AMD EPYC).", "HSE06 single point with band energies (14 atoms, 12 k-points, bands at 3 k-points, cell with vacuum): 31 s on 32 vCPUs (AMD EPYC).", "HSE06 single point with band energies (28 atoms, 36 k-points, bands at 2 k-points): 34 s on 16 vCPUs (AMD EPYC).", "Together these used 78 vCPU-minutes."]}}